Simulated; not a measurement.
{"formula": "Gd3Ga5O12", "space_group": "Ia-3d", "property": "relaxed structure and ground state", "method": {"name": "PBE0", "program": "dft", "in_general": "The crystal is relaxed with density functional theory in a plane-wave PAW code, using PBE0, a hybrid functional with a quarter of exact exchange, with spin. DFT starts from a learned potential's guess (PET-MAD or PET-OMat) where that lies near the starting structure, and from the starting structure too where the guess goes far. A few collinear magnetic orders are tried wherever a moment survives, and the relaxation keeps the starting symmetry unless such an order lowers it. All this is at 0 K, for perfectly ordered crystals, without zero-point energy, spin–orbit coupling, a Hubbard U or long-range dispersion forces. Here r²SCAN relaxes each crystal first and searches its magnetic orders. PBE0 then relaxes it again on a coarser k-mesh, and its energy is corrected to the usual mesh by the change that r²SCAN shows between the two. In HSE06, where we tested it, that leaves an error of about 2 meV per atom in an insulator, and up to 20 in a metal. Where both functionals give a crystal no moments and a gap of over 0.15 eV, and r²SCAN shows that the coarser mesh displaces its structure, that is corrected in the same way."}, "structure": {"cell": {"a": 12.379}, "sites": [["Gd", "24c", 0.125, 0, 0.25], ["Ga", "16a", 0, 0, 0], ["Ga", "24d", 0.375, 0, 0.25], ["O", "96h", 0.0285, 0.0537, 0.6494]], "relaxed_in": "PBE0", "starting_structure": "a measured one from the Crystallography Open Database", "before_relaxation": {"space_group": "Ia-3d", "cell": {"a": 12.383}, "sites": [["Gd", "24c", 0.125, 0, 0.25], ["Ga", "16a", 0, 0, 0], ["Ga", "24d", 0.375, 0, 0.25], ["O", "96h", 0.0289, 0.0542, 0.6494]]}}, "values": {"volume_Å3_per_atom": 11.86, "density_g_per_cm3": 7.09, "formation_energy_eV_per_atom": -2.641, "band_gap_eV": 5.89, "least_direct_gap_eV": 5.89, "magnetic_order": "antiferromagnetic", "net_spin_moment_μB_per_formula_unit": 0.0, "largest_atomic_spin_moment_μB": 6.9}, "measured": ["Measured at an unlisted temperature: a = 12.383 Å (Sawada, Journal of Solid State Chemistry, 1997; COD 9013458). The relaxed volume is 0.1% smaller. In the measured cell, the relaxed fractional coordinates put every atom within 0.01 Å of its measured place."], "notes_on_the_results": {"notes": ["Relaxed Gd₃Ga₅O₁₂: space group Ia-3d, 80 atoms in the primitive cell, 11.86 Å³ per atom, 7.09 g/cm³", "Neighbours: Gd has 8 O (4 at 2.37 and 4 at 2.47 Å). Ga1 has 6 O at 2.00 Å [GaO₆ octahedron, angles 85 to 95°]. Ga2 has 4 O at 1.85 Å [GaO₄ tetrahedron, angles 99 to 115°]. O has 2 Ga at 1.85 and 2.00 Å (128° apart) and 2 Gd at 2.37 and 2.47 Å. The shortest Gd–Ga distance is 3.09 Å, Ga–Ga 3.46 Å and Gd–Gd 3.79 Å.", "Formation energy: −2.641 eV per atom, from ferromagnetic hcp Gd (space group P6_3/mmc), α-Ga (space group Cmce) and O₂ molecules.", "Magnetism: undecided, since the lowest states are too close to rank with confidence. One has a net moment of 7.0 μB per formula unit, and the results here are for another, which is antiferromagnetic, with no net moment. That doubt is from r²SCAN's search. Spins are opposed in 2/3 of the Gd–Gd pairs at 3.79 Å. The moments within atomic spheres, whose radii are about 0.4 of each atom's shortest bond and so grow with it, are Gd ±6.90 μB. r²SCAN searched the magnetic orders from 22 collinear starts, and its best with opposed spins was then relaxed in PBE0, as were parallel spins. In PBE0 it lies 0.4 meV per Gd below them, which is too little to rank them. The order that can't be ranked against this one has a net moment. In r²SCAN itself, the best order with opposed spins lies 0.6 meV per Gd below parallel spins.", "r²SCAN had relaxed the crystal to 11.85 Å³ per atom.", "Band gap (PBE0): 5.89 eV, direct, at Γ. On this structure r²SCAN's gap is 4.05 eV, and direct."]}, "run_times": {"this_calculation": ["The learned potential PET-OMat, first guess at the structure, which DFT may not use (80 atoms): 6 s on 4 vCPUs (AMD EPYC).", "r²SCAN single point, 30 runs (80 atoms, spin-polarised): from 44 s (2×2×2 k-mesh, light settings) to 6.2 min (45 k-points) on 16 vCPUs, summing to 66 min.", "r²SCAN single point, 2 runs (80 atoms, 2 k-points, spin-polarised): 1.7 to 1.8 min each on 4 vCPUs (AMD EPYC).", "r²SCAN relaxation (80 atoms, 3×3×3 k-mesh, spin-polarised, 5 steps): 4.8 min on 16 vCPUs (Intel Xeon).", "PBE0 single point, 5 runs (80 atoms, spin-polarised): from 6.2 min to 15 min (both of those: 2 k-points) on 32 vCPUs, summing to 48 min.", "PBEsol+U single point (80 atoms, 2×2×2 k-mesh, spin-polarised): 33 s on 16 vCPUs (AMD EPYC).", "PBEsol+U single point (80 atoms, 2×2×2 k-mesh, spin-polarised): 1.9 min on 4 vCPUs (AMD EPYC).", "PBE0 relaxation, 2 runs (80 atoms, 2 k-points, spin-polarised, 3 steps): 9.9 to 12 min each on 32 vCPUs (AMD EPYC).", "r²SCAN single point with band energies, 2 runs (80 atoms, 45 k-points, spin-polarised): 6.0 min (bands at 9 k-points) and 6.3 min (bands at 14 k-points) on 16 vCPUs (AMD EPYC).", "Together these used 60 vCPU-hours."]}}